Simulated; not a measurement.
{"formula": "FeCoRhIr", "space_group": "Pmmm", "property": "magnetic moments under pressure", "method": {"name": "r²SCAN, from cells of slightly less and more volume with the shape and atoms relaxed, at 0 K", "program": "dft", "known_error": "In our tests of r²SCAN on three strongly magnetic metals, the net moment's fall with pressure was within 12% of the measured one in two of them, but three times too small in YFe₂, and in 29 crystals whose d ln m/d ln V was 1 or more, another meta-GGA found no magnetic order in half, and typically differed by a factor of two in the rest."}, "notes": ["The values leave out spin–orbit coupling.", "The remaining notes are on the crystal's structure and ground state.", "r²SCAN puts the magnetic metals Cr, Fe and Co too low in energy beside many of their compounds, so one that has been made can seem unstable, most of all where that element is among its competing phases.", "r²SCAN can give a metal moments that are too large, or that the real one lacks, and can choose the wrong order."], "caution": "The crystal's structure or ground state is in some doubt; see the notes after the results.", "values": {"log_moment_slope_with_log_volume": 0.65, "hydrostatic_bulk_modulus_GPa": 230}, "structure": {"cell": {"a": 3.422, "b": 3.898, "c": 3.901}, "sites": [["Fe", "1a", 0, 0, 0], ["Co", "1g", 0, 0.5, 0.5], ["Rh", "1d", 0.5, 0, 0.5], ["Ir", "1f", 0.5, 0.5, 0]], "relaxed_in": "r²SCAN", "starting_structure": "a calculated one from the Alexandria database"}, "ground_state": {"method": "r²SCAN", "program": "dft", "energy_above_hull_meV_per_atom": 67, "magnetic_order": "antiferromagnetic"}, "notes_on_the_results": {"notes": ["With 2% less and more volume (steps of 0.02 in ln V), and the shape and atoms relaxed, in the same magnetic order, the pressure changes by +4.79 and −4.42 GPa, which is a bulk modulus of 230 GPa. Each 1% of volume changes a by 0.12%, b by 0.43% and c by 0.45%.", "The integral of the spin density's size, which is 1.49 μB per atom, changes by −1.35% when squeezed and by +1.25% when stretched, so d ln m/d ln V is 0.65.", "The remaining notes are on the crystal's structure and ground state.", "In its magnetic order, a distortion strains the crystal by up to 0.5%, which is averaged out in the structure that is given."]}, "run_times": {"this_property": ["r²SCAN relaxation in a fixed cell, 9 runs (8 atoms, 882 k-points, spin-polarised, 1 step): 20 to 30 s each on 16 vCPUs (AMD EPYC), summing to 3.7 min."]}}